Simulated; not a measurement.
{"material": "amorphous Ti₀.₈Hf₀.₂O₂ on 4H-SiC", "family": "amorphous insulators on GaN and silicon carbide", "design": {"channel": "4H-SiC", "host": "Ti", "guest": "Hf", "share": 0.2, "nitrogen": 0}, "what": "one periodic stack of amorphous Ti₀.₈Hf₀.₂O₂ and 4H-SiC(0001), with two interfaces", "formula": "Hf6Ti24C120H24O72Si120", "method": "Quenched from the melt with the learned potential PET-MAD, and partly relaxed in r²SCAN with the channel's inner planes held. The barriers use this stack's line-up, HSE06 edges for the channel, and dielectric-dependent PBE0 edges for the vibrating glass. The channel is two mirrored halves, whose backs are capped with hydrogen and face each other across a gap.", "check_against_measurements": {"summary": "Barriers for holes were compared with 18 photoemission values from three groups, mostly of simple oxides on GaN. A change of insulator within one group's values was 0.63 eV off, against 1.03 eV for predicting no change, but among the metal oxides alone it was hardly better than predicting no change. Barriers for electrons failed the same check (1.6 eV off, no better than no change), and oxynitrides, the interface's own dipole and the other properties are unchecked.", "properties": {"barrier for holes": {"bar": "missed, with an error in a change of 0.63 eV, where 0.5 was allowed and predicting no change gives 1.03", "least_change_taken_as_resolved": "0.65 eV"}}, "failed": {"barrier for electrons": "an error in a change of 1.63 eV, against a bar of 0.50 and 1.60 for predicting no change"}}, "known_limit": "Against 12 measured cases on GaN and SiC, ten of this method's conduction edges were within about 0.8 eV, as often high as low. MgO's was about 3 eV too low, and that of an oxide of Al and Ti 1.5 eV too high. So a change in the barrier for electrons between insulators was no better than predicting none.", "caveats": ["By our own rule, a cell is partly crystallised if its cations' strongest Bragg peak is over half a perfect crystal's. Glassy ones have 0.15 to 0.4 of it, and some lie between.", "The hybrid's gaps of these glasses can miss those of real films by about 2 eV either way. Silica's is 9.9 eV against a measured 8.9 (Afanas'ev and Stesmans, 2000), and MgO's barriers on GaN are 2.3 eV for holes and 0.1 for electrons, against a measured 1.2 and 2.8 (Supardan and colleagues, 2019)."], "quench_ps": 13.8, "partly_crystallised": false, "strongest_bragg_peak_of_the_cations": 0.351, "barriers_ev": {"electrons": -0.369, "holes": 2.038}, "r2scan_gap_at_one_k_point_ev": 1.215, "largest_force_left_ev_angstrom": 0.196, "structure_from_learned_potential": {"lattice_angstrom": [[9.228, 5.328, 0.0], [-9.228, 5.328, 0.0], [0.0, 0.0, 42.825]], "sites_fractional": [["Si", 0.9988, 0.5002, 0.6408], ["Si", 0.1694, 0.8357, 0.6395], ["Si", 0.9973, 0.0018, 0.6412], ["Si", 0.167, 0.3371, 0.6394], ["Si", 0.3342, 0.6658, 0.6413], ["Si", 0.3338, 0.1713, 0.639], ["Si", 0.4995, 0.5034, 0.6405], ["Si", 0.67, 0.8415, 0.641], ["Si", 0.4991, 0.0046, 0.6408], ["Si", 0.6653, 0.3355, 0.6405], ["Si", 0.8353, 0.6666, 0.6415], ["Si", 0.8363, 0.1714, 0.6377], ["C", 0.167, 0.6665, 0.6262], ["C", 0.334, 0.0035, 0.6249], ["C", 0.1653, 0.1679, 0.6261], ["C", 0.3342, 0.5018, 0.6248], ["C", 0.4995, 0.8364, 0.6269], ["C", 0.5012, 0.3377, 0.6251], ["C", 0.669, 0.6712, 0.6272], ["C", 0.8345, 0.0036, 0.6243], ["C", 0.6666, 0.1691, 0.6257], ["C", 0.8328, 0.5001, 0.6257], ["C", 0.0005, 0.8354, 0.6266], ["C", 0.0015, 0.3375, 0.6244], ["Si", 0.1666, 0.6661, 0.5817], ["Si", 0.3335, 0.0005, 0.5811], ["Si", 0.1661, 0.1666, 0.5815], ["Si", 0.3335, 0.5004, 0.5812], ["Si", 0.4998, 0.8339, 0.5819], ["Si", 0.5004, 0.3344, 0.5812], ["Si", 0.6672, 0.6676, 0.5821], ["Si", 0.8335, 0.0003, 0.5809], ["Si", 0.6663, 0.1669, 0.5813], ["Si", 0.8331, 0.4999, 0.5815], ["Si", 0.9998, 0.8337, 0.5818], ["Si", 0.0004, 0.3344, 0.5808], ["C", 0.1667, 0.5, 0.5665], ["C", 0.3333, 0.8333, 0.5665], ["C", 0.1667, 1.0, 0.5665], ["C", 0.3333, 0.3333, 0.5665], ["C", 0.5, 0.6667, 0.5665], ["C", 0.5, 0.1667, 0.5665], ["C", 0.6667, 0.5, 0.5665], ["C", 0.8333, 0.8333, 0.5665], ["C", 0.6667, 1.0, 0.5665], ["C", 0.8333, 0.3333, 0.5665], ["C", 0.0, 0.6667, 0.5665], ["C", 0.0, 0.1667, 0.5665], ["Si", 0.1667, 0.5, 0.5223], ["Si", 0.3333, 0.8333, 0.5223], ["Si", 0.1667, 1.0, 0.5223], ["Si", 0.3333, 0.3333, 0.5223], ["Si", 0.5, 0.6667, 0.5223], ["Si", 0.5, 0.1667, 0.5223], ["Si", 0.6667, 0.5, 0.5223], ["Si", 0.8333, 0.8333, 0.5223], ["Si", 0.6667, 1.0, 0.5223], ["Si", 0.8333, 0.3333, 0.5223], ["Si", 0.0, 0.6667, 0.5223], ["Si", 0.0, 0.1667, 0.5223], ["C", 0.1667, 0.6667, 0.5076], ["C", 0.3333, 0.0, 0.5076], ["C", 0.1667, 0.1667, 0.5076], ["C", 0.3333, 0.5, 0.5076], ["C", 0.5, 0.8333, 0.5076], ["C", 0.5, 0.3333, 0.5076], ["C", 0.6667, 0.6667, 0.5076], ["C", 0.8333, 0.0, 0.5076], ["C", 0.6667, 0.1667, 0.5076], ["C", 0.8333, 0.5, 0.5076], ["C", 0.0, 0.8333, 0.5076], ["C", 0.0, 0.3333, 0.5076], ["Si", 0.1667, 0.6667, 0.4635], ["Si", 0.3333, 0.0, 0.4635], ["Si", 0.1667, 0.1667, 0.4635], ["Si", 0.3333, 0.5, 0.4635], ["Si", 0.5, 0.8333, 0.4635], ["Si", 0.5, 0.3333, 0.4635], ["Si", 0.6667, 0.6667, 0.4635], ["Si", 0.8333, 0.0, 0.4635], ["Si", 0.6667, 0.1667, 0.4635], ["Si", 0.8333, 0.5, 0.4635], ["Si", 0.0, 0.8333, 0.4635], ["Si", 0.0, 0.3333, 0.4635], ["C", 1.0, 0.5, 0.449], ["C", 0.1667, 0.8333, 0.449], ["C", 0.0, 0.0, 0.449], ["C", 0.1667, 0.3333, 0.449], ["C", 0.3333, 0.6667, 0.449], ["C", 0.3333, 0.1667, 0.449], ["C", 0.5, 0.5, 0.449], ["C", 0.6667, 0.8333, 0.449], ["C", 0.5, 1.0, 0.449], ["C", 0.6667, 0.3333, 0.449], ["C", 0.8333, 0.6667, 0.449], ["C", 0.8333, 0.1667, 0.449], ["Si", 1.0, 0.5, 0.4047], ["Si", 0.1667, 0.8333, 0.4047], ["Si", 0.0, 0.0, 0.4047], ["Si", 0.1667, 0.3333, 0.4047], ["Si", 0.3333, 0.6667, 0.4047], ["Si", 0.3333, 0.1667, 0.4047], ["Si", 0.5, 0.5, 0.4047], ["Si", 0.6667, 0.8333, 0.4047], ["Si", 0.5, 1.0, 0.4047], ["Si", 0.6667, 0.3333, 0.4047], ["Si", 0.8333, 0.6667, 0.4047], ["Si", 0.8333, 0.1667, 0.4047], ["C", 0.1667, 0.6667, 0.39], ["C", 0.3333, 0.0, 0.39], ["C", 0.1667, 0.1667, 0.39], ["C", 0.3333, 0.5, 0.39], ["C", 0.5, 0.8333, 0.39], ["C", 0.5, 0.3333, 0.39], ["C", 0.6667, 0.6667, 0.39], ["C", 0.8333, 0.0, 0.39], ["C", 0.6667, 0.1667, 0.39], ["C", 0.8333, 0.5, 0.39], ["C", 0.0, 0.8333, 0.39], ["C", 0.0, 0.3333, 0.39], ["H", 0.1667, 0.6667, 0.365], ["H", 0.3333, 0.0, 0.365], ["H", 0.1667, 0.1667, 0.365], ["H", 0.3333, 0.5, 0.365], ["H", 0.5, 0.8333, 0.365], ["H", 0.5, 0.3333, 0.365], ["H", 0.6667, 0.6667, 0.365], ["H", 0.8333, 0.0, 0.365], ["H", 0.6667, 0.1667, 0.365], ["H", 0.8333, 0.5, 0.365], ["H", 0.0, 0.8333, 0.365], ["H", 0.0, 0.3333, 0.365], ["Si", 0.0025, 0.4984, 0.9987], ["Si", 0.1644, 0.8347, 0.0015], ["Si", 0.9964, 0.9979, 0.0017], ["Si", 0.168, 0.3346, 0.0], ["Si", 0.3318, 0.6642, 0.9997], ["Si", 0.3328, 0.1665, 0.0005], ["Si", 0.5038, 0.5046, 0.9998], ["Si", 0.6674, 0.8331, 0.0012], ["Si", 0.4993, 0.9994, 0.001], ["Si", 0.6677, 0.3303, 0.9988], ["Si", 0.8347, 0.6709, 0.9987], ["Si", 0.8319, 0.1643, 0.001], ["C", 0.1663, 0.6671, 0.0144], ["C", 0.3335, 0.0003, 0.0153], ["C", 0.1662, 0.1663, 0.0144], ["C", 0.3353, 0.5006, 0.015], ["C", 0.4986, 0.8321, 0.0142], ["C", 0.5011, 0.3341, 0.0134], ["C", 0.6694, 0.6679, 0.0155], ["C", 0.8321, 0.9999, 0.016], ["C", 0.666, 0.165, 0.0153], ["C", 0.8345, 0.5011, 0.0125], ["C", 0.9987, 0.8329, 0.0156], ["C", 0.9991, 0.3318, 0.0148], ["Si", 0.1664, 0.6664, 0.0585], ["Si", 0.3334, 0.0001, 0.0591], ["Si", 0.1667, 0.1668, 0.0587], ["Si", 0.3339, 0.5003, 0.0587], ["Si", 0.4995, 0.8328, 0.0587], ["Si", 0.5003, 0.3337, 0.0582], ["Si", 0.6674, 0.6668, 0.0589], ["Si", 0.8331, 0.0, 0.0594], ["Si", 0.6666, 0.1665, 0.059], ["Si", 0.8336, 0.5004, 0.0577], ["Si", 0.9993, 0.8327, 0.0592], ["Si", 0.9998, 0.3332, 0.0587], ["C", 0.1667, 0.5, 0.0734], ["C", 0.3333, 0.8333, 0.0734], ["C", 0.1667, 1.0, 0.0734], ["C", 0.3333, 0.3333, 0.0734], ["C", 0.5, 0.6667, 0.0734], ["C", 0.5, 0.1667, 0.0734], ["C", 0.6667, 0.5, 0.0734], ["C", 0.8333, 0.8333, 0.0734], ["C", 0.6667, 1.0, 0.0734], ["C", 0.8333, 0.3333, 0.0734], ["C", 0.0, 0.6667, 0.0734], ["C", 0.0, 0.1667, 0.0734], ["Si", 0.1667, 0.5, 0.1176], ["Si", 0.3333, 0.8333, 0.1176], ["Si", 0.1667, 1.0, 0.1176], ["Si", 0.3333, 0.3333, 0.1176], ["Si", 0.5, 0.6667, 0.1176], ["Si", 0.5, 0.1667, 0.1176], ["Si", 0.6667, 0.5, 0.1176], ["Si", 0.8333, 0.8333, 0.1176], ["Si", 0.6667, 1.0, 0.1176], ["Si", 0.8333, 0.3333, 0.1176], ["Si", 0.0, 0.6667, 0.1176], ["Si", 0.0, 0.1667, 0.1176], ["C", 0.1667, 0.6667, 0.1323], ["C", 0.3333, 0.0, 0.1323], ["C", 0.1667, 0.1667, 0.1323], ["C", 0.3333, 0.5, 0.1323], ["C", 0.5, 0.8333, 0.1323], ["C", 0.5, 0.3333, 0.1323], ["C", 0.6667, 0.6667, 0.1323], ["C", 0.8333, 0.0, 0.1323], ["C", 0.6667, 0.1667, 0.1323], ["C", 0.8333, 0.5, 0.1323], ["C", 0.0, 0.8333, 0.1323], ["C", 0.0, 0.3333, 0.1323], ["Si", 0.1667, 0.6667, 0.1764], ["Si", 0.3333, 0.0, 0.1764], ["Si", 0.1667, 0.1667, 0.1764], ["Si", 0.3333, 0.5, 0.1764], ["Si", 0.5, 0.8333, 0.1764], ["Si", 0.5, 0.3333, 0.1764], ["Si", 0.6667, 0.6667, 0.1764], ["Si", 0.8333, 0.0, 0.1764], ["Si", 0.6667, 0.1667, 0.1764], ["Si", 0.8333, 0.5, 0.1764], ["Si", 0.0, 0.8333, 0.1764], ["Si", 0.0, 0.3333, 0.1764], ["C", 1.0, 0.5, 0.191], ["C", 0.1667, 0.8333, 0.191], ["C", 0.0, 0.0, 0.191], ["C", 0.1667, 0.3333, 0.191], ["C", 0.3333, 0.6667, 0.191], ["C", 0.3333, 0.1667, 0.191], ["C", 0.5, 0.5, 0.191], ["C", 0.6667, 0.8333, 0.191], ["C", 0.5, 1.0, 0.191], ["C", 0.6667, 0.3333, 0.191], ["C", 0.8333, 0.6667, 0.191], ["C", 0.8333, 0.1667, 0.191], ["Si", 1.0, 0.5, 0.2352], ["Si", 0.1667, 0.8333, 0.2352], ["Si", 0.0, 0.0, 0.2352], ["Si", 0.1667, 0.3333, 0.2352], ["Si", 0.3333, 0.6667, 0.2352], ["Si", 0.3333, 0.1667, 0.2352], ["Si", 0.5, 0.5, 0.2352], ["Si", 0.6667, 0.8333, 0.2352], ["Si", 0.5, 1.0, 0.2352], ["Si", 0.6667, 0.3333, 0.2352], ["Si", 0.8333, 0.6667, 0.2352], ["Si", 0.8333, 0.1667, 0.2352], ["C", 0.1667, 0.6667, 0.2499], ["C", 0.3333, 0.0, 0.2499], ["C", 0.1667, 0.1667, 0.2499], ["C", 0.3333, 0.5, 0.2499], ["C", 0.5, 0.8333, 0.2499], ["C", 0.5, 0.3333, 0.2499], ["C", 0.6667, 0.6667, 0.2499], ["C", 0.8333, 0.0, 0.2499], ["C", 0.6667, 0.1667, 0.2499], ["C", 0.8333, 0.5, 0.2499], ["C", 0.0, 0.8333, 0.2499], ["C", 0.0, 0.3333, 0.2499], ["H", 0.1667, 0.6667, 0.2749], ["H", 0.3333, 0.0, 0.2749], ["H", 0.1667, 0.1667, 0.2749], ["H", 0.3333, 0.5, 0.2749], ["H", 0.5, 0.8333, 0.2749], ["H", 0.5, 0.3333, 0.2749], ["H", 0.6667, 0.6667, 0.2749], ["H", 0.8333, 0.0, 0.2749], ["H", 0.6667, 0.1667, 0.2749], ["H", 0.8333, 0.5, 0.2749], ["H", 0.0, 0.8333, 0.2749], ["H", 0.0, 0.3333, 0.2749], ["O", 0.9874, 0.4861, 0.6794], ["O", 0.5362, 0.7146, 0.729], ["O", 0.643, 0.5171, 0.9043], ["Ti", 0.3389, 0.0118, 0.9406], ["Ti", 0.9195, 0.5092, 0.8097], ["Ti", 0.4862, 0.1746, 0.6994], ["O", 0.9608, 0.6874, 0.9044], ["O", 0.6951, 0.0377, 0.7319], ["O", 0.291, 0.4422, 0.9065], ["O", 0.7968, 0.0641, 0.8441], ["O", 0.1784, 0.0619, 0.7932], ["O", 0.4324, 0.4386, 0.7423], ["O", 0.5498, 0.8339, 0.8412], ["O", 0.7266, 0.0217, 0.9075], ["O", 0.5575, 0.243, 0.7424], ["O", 0.3579, 0.8667, 0.8747], ["Ti", 0.2145, 0.8334, 0.7183], ["Ti", 0.163, 0.7445, 0.884], ["O", 0.0233, 0.4938, 0.9611], ["O", 0.3173, 0.6483, 0.9615], ["O", 0.7894, 0.3511, 0.9008], ["Ti", 0.7347, 0.229, 0.7587], ["O", 0.8403, 0.6949, 0.9603], ["Ti", 0.1305, 0.8794, 0.8146], ["O", 0.6312, 0.6615, 0.8517], ["Hf", 0.719, 0.8721, 0.8712], ["Ti", 0.0272, 0.3446, 0.7062], ["O", 0.7622, 0.3834, 0.7878], ["Ti", 0.8743, 0.5497, 0.7109], ["O", 0.5499, 0.054, 0.7793], ["Ti", 0.3998, 0.5585, 0.708], ["O", 0.3481, 0.1832, 0.6774], ["O", 0.8251, 0.8424, 0.913], ["O", 0.1978, 0.916, 0.9096], ["Ti", 0.6359, 0.011, 0.8155], ["O", 0.7992, 0.5361, 0.846], ["Ti", 0.8015, 0.517, 0.8894], ["O", 0.062, 0.527, 0.7841], ["O", 0.1554, 0.5912, 0.9026], ["Ti", 0.544, 0.8695, 0.7482], ["O", 0.1377, 0.3102, 0.7975], ["O", 0.8446, 0.65, 0.6793], ["Hf", 0.1629, 0.2336, 0.8933], ["O", 0.2489, 0.0342, 0.8456], ["O", 0.4899, 0.5068, 0.6788], ["Ti", 0.5745, 0.4413, 0.7623], ["Hf", 0.3747, 0.0864, 0.7727], ["O", 0.9776, 0.0042, 0.6792], ["O", 0.6882, 0.8752, 0.6785], ["Ti", 0.0021, 0.8517, 0.93], ["O", 0.8161, 0.1654, 0.791], ["O", 0.6711, 0.3075, 0.9616], ["O", 0.4956, 0.0283, 0.6793], ["O", 0.2691, 0.883, 0.7933], ["Ti", 0.5077, 0.6684, 0.8135], ["O", 0.9474, 0.3819, 0.8368], ["O", 0.8785, 0.8604, 0.8429], ["O", 0.9793, 0.1813, 0.7264], ["O", 0.3816, 0.4794, 0.8346], ["O", 0.1739, 0.3466, 0.9626], ["O", 0.1608, 0.3466, 0.6774], ["O", 0.2958, 0.0296, 0.7296], ["O", 0.8528, 0.1825, 0.6765], ["Ti", 0.192, 0.4774, 0.7736], ["Ti", 0.1776, 0.5012, 0.9376], ["O", 0.5528, 0.0978, 0.8404], ["O", 0.1619, 0.8543, 0.9632], ["O", 0.3557, 0.6258, 0.7882], ["Hf", 0.6871, 0.1836, 0.9284], ["O", 0.5262, 0.531, 0.9622], ["O", 0.3615, 0.2796, 0.8716], ["O", 0.3416, 0.6539, 0.6793], ["Hf", 0.2728, 0.2437, 0.8232], ["Ti", 0.8924, 0.0582, 0.9308], ["O", 0.9426, 0.7069, 0.7991], ["O", 0.8184, 0.1465, 0.9624], ["O", 0.6156, 0.8535, 0.7874], ["O", 0.359, 0.8201, 0.7371], ["O", 0.6496, 0.3252, 0.6793], ["Ti", 0.6509, 0.685, 0.9365], ["O", 0.1853, 0.8375, 0.6773], ["O", 0.6695, 0.8308, 0.9631], ["O", 0.6308, 0.605, 0.7941], ["Ti", 0.7908, 0.6874, 0.8239], ["O", 0.0878, 0.2002, 0.8505], ["O", 0.9781, 0.9869, 0.964], ["Ti", 0.4077, 0.0485, 0.8671], ["O", 0.3289, 0.1522, 0.9617], ["O", 0.4851, 0.1179, 0.9094], ["Hf", 0.4671, 0.5032, 0.8789], ["O", 0.4439, 0.2846, 0.7945], ["O", 0.0355, 0.6911, 0.7304], ["Ti", 0.8384, 0.0319, 0.7004], ["O", 0.4908, 0.0023, 0.962], ["O", 0.995, 0.2386, 0.9141], ["O", 0.551, 0.7041, 0.9041], ["O", 0.096, 0.7246, 0.845], ["O", 0.7336, 0.5326, 0.7373], ["Ti", 0.9556, 0.2303, 0.8238], ["O", 0.8654, 0.3586, 0.7308], ["O", 0.1977, 0.4765, 0.7305], ["O", 0.0624, 0.0414, 0.9125]]}, "structure_after_r2scan": {"lattice_angstrom": [[9.228, 5.328, 0.0], [-9.228, 5.328, 0.0], [0.0, 0.0, 42.825]], "sites_fractional": [["Si", 0.998, 0.4984, 0.6405], ["Si", 0.1699, 0.8348, 0.6397], ["Si", 0.9978, 0.9995, 0.6407], ["Si", 0.1672, 0.3362, 0.6394], ["Si", 0.3344, 0.6645, 0.6407], ["Si", 0.3342, 0.1695, 0.639], ["Si", 0.4989, 0.5011, 0.6396], ["Si", 0.67, 0.839, 0.6402], ["Si", 0.4999, 0.0038, 0.6405], ["Si", 0.6656, 0.3342, 0.6398], ["Si", 0.8357, 0.665, 0.641], ["Si", 0.8366, 0.1693, 0.6376], ["C", 0.1669, 0.6657, 0.6263], ["C", 0.3342, 0.0022, 0.6249], ["C", 0.166, 0.1671, 0.6262], ["C", 0.3339, 0.5005, 0.6244], ["C", 0.4996, 0.8354, 0.6267], ["C", 0.5009, 0.3357, 0.6249], ["C", 0.669, 0.669, 0.6268], ["C", 0.835, 0.0022, 0.624], ["C", 0.6675, 0.168, 0.6255], ["C", 0.8327, 0.4989, 0.6254], ["C", 0.0011, 0.8338, 0.6263], ["C", 0.0014, 0.3359, 0.6244], ["Si", 0.1665, 0.666, 0.5817], ["Si", 0.3335, 0.0002, 0.5811], ["Si", 0.1663, 0.1665, 0.5815], ["Si", 0.3333, 0.5, 0.5809], ["Si", 0.4997, 0.8338, 0.5818], ["Si", 0.5002, 0.334, 0.581], ["Si", 0.6673, 0.6671, 0.5818], ["Si", 0.8337, 0.0002, 0.5807], ["Si", 0.6665, 0.1667, 0.5812], ["Si", 0.833, 0.4995, 0.5813], ["Si", 1.0, 0.8334, 0.5817], ["Si", 0.0004, 0.3341, 0.5808], ["C", 0.1667, 0.5, 0.5665], ["C", 0.3333, 0.8333, 0.5665], ["C", 0.1667, 1.0, 0.5665], ["C", 0.3333, 0.3333, 0.5665], ["C", 0.5, 0.6667, 0.5665], ["C", 0.5, 0.1667, 0.5665], ["C", 0.6667, 0.5, 0.5665], ["C", 0.8333, 0.8333, 0.5665], ["C", 0.6667, 1.0, 0.5665], ["C", 0.8333, 0.3333, 0.5665], ["C", 0.0, 0.6667, 0.5665], ["C", 0.0, 0.1667, 0.5665], ["Si", 0.1667, 0.5, 0.5223], ["Si", 0.3333, 0.8333, 0.5223], ["Si", 0.1667, 1.0, 0.5223], ["Si", 0.3333, 0.3333, 0.5223], ["Si", 0.5, 0.6667, 0.5223], ["Si", 0.5, 0.1667, 0.5223], ["Si", 0.6667, 0.5, 0.5223], ["Si", 0.8333, 0.8333, 0.5223], ["Si", 0.6667, 1.0, 0.5223], ["Si", 0.8333, 0.3333, 0.5223], ["Si", 0.0, 0.6667, 0.5223], ["Si", 0.0, 0.1667, 0.5223], ["C", 0.1667, 0.6667, 0.5076], ["C", 0.3333, 0.0, 0.5076], ["C", 0.1667, 0.1667, 0.5076], ["C", 0.3333, 0.5, 0.5076], ["C", 0.5, 0.8333, 0.5076], ["C", 0.5, 0.3333, 0.5076], ["C", 0.6667, 0.6667, 0.5076], ["C", 0.8333, 0.0, 0.5076], ["C", 0.6667, 0.1667, 0.5076], ["C", 0.8333, 0.5, 0.5076], ["C", 0.0, 0.8333, 0.5076], ["C", 0.0, 0.3333, 0.5076], ["Si", 0.1667, 0.6667, 0.4635], ["Si", 0.3333, 0.0, 0.4635], ["Si", 0.1667, 0.1667, 0.4635], ["Si", 0.3333, 0.5, 0.4635], ["Si", 0.5, 0.8333, 0.4635], ["Si", 0.5, 0.3333, 0.4635], ["Si", 0.6667, 0.6667, 0.4635], ["Si", 0.8333, 0.0, 0.4635], ["Si", 0.6667, 0.1667, 0.4635], ["Si", 0.8333, 0.5, 0.4635], ["Si", 0.0, 0.8333, 0.4635], ["Si", 0.0, 0.3333, 0.4635], ["C", 1.0, 0.5, 0.449], ["C", 0.1667, 0.8333, 0.449], ["C", 0.0, 0.0, 0.449], ["C", 0.1667, 0.3333, 0.449], ["C", 0.3333, 0.6667, 0.449], ["C", 0.3333, 0.1667, 0.449], ["C", 0.5, 0.5, 0.449], ["C", 0.6667, 0.8333, 0.449], ["C", 0.5, 1.0, 0.449], ["C", 0.6667, 0.3333, 0.449], ["C", 0.8333, 0.6667, 0.449], ["C", 0.8333, 0.1667, 0.449], ["Si", 1.0, 0.5, 0.4047], ["Si", 0.1667, 0.8333, 0.4047], ["Si", 0.0, 0.0, 0.4047], ["Si", 0.1667, 0.3333, 0.4047], ["Si", 0.3333, 0.6667, 0.4047], ["Si", 0.3333, 0.1667, 0.4047], ["Si", 0.5, 0.5, 0.4047], ["Si", 0.6667, 0.8333, 0.4047], ["Si", 0.5, 1.0, 0.4047], ["Si", 0.6667, 0.3333, 0.4047], ["Si", 0.8333, 0.6667, 0.4047], ["Si", 0.8333, 0.1667, 0.4047], ["C", 0.1667, 0.6667, 0.39], ["C", 0.3333, 0.0, 0.39], ["C", 0.1667, 0.1667, 0.39], ["C", 0.3333, 0.5, 0.39], ["C", 0.5, 0.8333, 0.39], ["C", 0.5, 0.3333, 0.39], ["C", 0.6667, 0.6667, 0.39], ["C", 0.8333, 0.0, 0.39], ["C", 0.6667, 0.1667, 0.39], ["C", 0.8333, 0.5, 0.39], ["C", 0.0, 0.8333, 0.39], ["C", 0.0, 0.3333, 0.39], ["H", 0.1667, 0.6667, 0.365], ["H", 0.3333, 0.0, 0.365], ["H", 0.1667, 0.1667, 0.365], ["H", 0.3333, 0.5, 0.365], ["H", 0.5, 0.8333, 0.365], ["H", 0.5, 0.3333, 0.365], ["H", 0.6667, 0.6667, 0.365], ["H", 0.8333, 0.0, 0.365], ["H", 0.6667, 0.1667, 0.365], ["H", 0.8333, 0.5, 0.365], ["H", 0.0, 0.8333, 0.365], ["H", 0.0, 0.3333, 0.365], ["Si", 0.0019, 0.4971, 0.9986], ["Si", 0.1621, 0.8342, 0.0028], ["Si", 0.9971, 0.9964, 0.0008], ["Si", 0.1651, 0.3309, 0.0002], ["Si", 0.331, 0.663, 0.9993], ["Si", 0.3327, 0.1657, 0.0002], ["Si", 0.5023, 0.502, 0.0], ["Si", 0.6677, 0.8315, 0.0004], ["Si", 0.4956, 0.9981, 0.0003], ["Si", 0.6659, 0.3283, 0.9982], ["Si", 0.8346, 0.6677, 0.9988], ["Si", 0.8287, 0.162, 0.0009], ["C", 0.1658, 0.6663, 0.0142], ["C", 0.332, 0.9994, 0.0157], ["C", 0.1655, 0.1645, 0.0142], ["C", 0.3334, 0.4985, 0.0145], ["C", 0.4987, 0.8313, 0.0132], ["C", 0.5009, 0.3333, 0.0134], ["C", 0.6685, 0.6663, 0.015], ["C", 0.8319, 0.9986, 0.0153], ["C", 0.6636, 0.1632, 0.0149], ["C", 0.8336, 0.4986, 0.0122], ["C", 0.9958, 0.831, 0.016], ["C", 0.997, 0.3298, 0.0145], ["Si", 0.1664, 0.6662, 0.0586], ["Si", 0.3334, 0.0001, 0.0593], ["Si", 0.1664, 0.1663, 0.0586], ["Si", 0.3335, 0.4998, 0.0586], ["Si", 0.4996, 0.8328, 0.0583], ["Si", 0.5003, 0.3334, 0.0582], ["Si", 0.6674, 0.6667, 0.0588], ["Si", 0.8331, 0.9998, 0.0591], ["Si", 0.666, 0.1661, 0.0588], ["Si", 0.8334, 0.4998, 0.0577], ["Si", 0.9985, 0.8325, 0.0594], ["Si", 0.9991, 0.3326, 0.0586], ["C", 0.1667, 0.5, 0.0734], ["C", 0.3333, 0.8333, 0.0734], ["C", 0.1667, 1.0, 0.0734], ["C", 0.3333, 0.3333, 0.0734], ["C", 0.5, 0.6667, 0.0734], ["C", 0.5, 0.1667, 0.0734], ["C", 0.6667, 0.5, 0.0734], ["C", 0.8333, 0.8333, 0.0734], ["C", 0.6667, 1.0, 0.0734], ["C", 0.8333, 0.3333, 0.0734], ["C", 0.0, 0.6667, 0.0734], ["C", 0.0, 0.1667, 0.0734], ["Si", 0.1667, 0.5, 0.1176], ["Si", 0.3333, 0.8333, 0.1176], ["Si", 0.1667, 1.0, 0.1176], ["Si", 0.3333, 0.3333, 0.1176], ["Si", 0.5, 0.6667, 0.1176], ["Si", 0.5, 0.1667, 0.1176], ["Si", 0.6667, 0.5, 0.1176], ["Si", 0.8333, 0.8333, 0.1176], ["Si", 0.6667, 1.0, 0.1176], ["Si", 0.8333, 0.3333, 0.1176], ["Si", 0.0, 0.6667, 0.1176], ["Si", 0.0, 0.1667, 0.1176], ["C", 0.1667, 0.6667, 0.1323], ["C", 0.3333, 0.0, 0.1323], ["C", 0.1667, 0.1667, 0.1323], ["C", 0.3333, 0.5, 0.1323], ["C", 0.5, 0.8333, 0.1323], ["C", 0.5, 0.3333, 0.1323], ["C", 0.6667, 0.6667, 0.1323], ["C", 0.8333, 0.0, 0.1323], ["C", 0.6667, 0.1667, 0.1323], ["C", 0.8333, 0.5, 0.1323], ["C", 0.0, 0.8333, 0.1323], ["C", 0.0, 0.3333, 0.1323], ["Si", 0.1667, 0.6667, 0.1764], ["Si", 0.3333, 0.0, 0.1764], ["Si", 0.1667, 0.1667, 0.1764], ["Si", 0.3333, 0.5, 0.1764], ["Si", 0.5, 0.8333, 0.1764], ["Si", 0.5, 0.3333, 0.1764], ["Si", 0.6667, 0.6667, 0.1764], ["Si", 0.8333, 0.0, 0.1764], ["Si", 0.6667, 0.1667, 0.1764], ["Si", 0.8333, 0.5, 0.1764], ["Si", 0.0, 0.8333, 0.1764], ["Si", 0.0, 0.3333, 0.1764], ["C", 1.0, 0.5, 0.191], ["C", 0.1667, 0.8333, 0.191], ["C", 0.0, 0.0, 0.191], ["C", 0.1667, 0.3333, 0.191], ["C", 0.3333, 0.6667, 0.191], ["C", 0.3333, 0.1667, 0.191], ["C", 0.5, 0.5, 0.191], ["C", 0.6667, 0.8333, 0.191], ["C", 0.5, 1.0, 0.191], ["C", 0.6667, 0.3333, 0.191], ["C", 0.8333, 0.6667, 0.191], ["C", 0.8333, 0.1667, 0.191], ["Si", 1.0, 0.5, 0.2352], ["Si", 0.1667, 0.8333, 0.2352], ["Si", 0.0, 0.0, 0.2352], ["Si", 0.1667, 0.3333, 0.2352], ["Si", 0.3333, 0.6667, 0.2352], ["Si", 0.3333, 0.1667, 0.2352], ["Si", 0.5, 0.5, 0.2352], ["Si", 0.6667, 0.8333, 0.2352], ["Si", 0.5, 1.0, 0.2352], ["Si", 0.6667, 0.3333, 0.2352], ["Si", 0.8333, 0.6667, 0.2352], ["Si", 0.8333, 0.1667, 0.2352], ["C", 0.1667, 0.6667, 0.2499], ["C", 0.3333, 0.0, 0.2499], ["C", 0.1667, 0.1667, 0.2499], ["C", 0.3333, 0.5, 0.2499], ["C", 0.5, 0.8333, 0.2499], ["C", 0.5, 0.3333, 0.2499], ["C", 0.6667, 0.6667, 0.2499], ["C", 0.8333, 0.0, 0.2499], ["C", 0.6667, 0.1667, 0.2499], ["C", 0.8333, 0.5, 0.2499], ["C", 0.0, 0.8333, 0.2499], ["C", 0.0, 0.3333, 0.2499], ["H", 0.1667, 0.6667, 0.2749], ["H", 0.3333, 0.0, 0.2749], ["H", 0.1667, 0.1667, 0.2749], ["H", 0.3333, 0.5, 0.2749], ["H", 0.5, 0.8333, 0.2749], ["H", 0.5, 0.3333, 0.2749], ["H", 0.6667, 0.6667, 0.2749], ["H", 0.8333, 0.0, 0.2749], ["H", 0.6667, 0.1667, 0.2749], ["H", 0.8333, 0.5, 0.2749], ["H", 0.0, 0.8333, 0.2749], ["H", 0.0, 0.3333, 0.2749], ["O", 0.9833, 0.4817, 0.6791], ["O", 0.5302, 0.6985, 0.7274], ["O", 0.6402, 0.5035, 0.9047], ["Ti", 0.3217, 0.0044, 0.9385], ["Ti", 0.9449, 0.513, 0.8142], ["Ti", 0.4919, 0.1765, 0.6996], ["O", 0.957, 0.6687, 0.9017], ["O", 0.696, 0.0095, 0.7301], ["O", 0.2854, 0.4101, 0.907], ["O", 0.7986, 0.0528, 0.8446], ["O", 0.1965, 0.0544, 0.8026], ["O", 0.4277, 0.4268, 0.7406], ["O", 0.5582, 0.8253, 0.8402], ["O", 0.7023, 0.0011, 0.9081], ["O", 0.5605, 0.2431, 0.7433], ["O", 0.3563, 0.7981, 0.8743], ["Ti", 0.2143, 0.8365, 0.7187], ["Ti", 0.1585, 0.6968, 0.8822], ["O", 0.0254, 0.4934, 0.9607], ["O", 0.3185, 0.6454, 0.9608], ["O", 0.7767, 0.3251, 0.9], ["Ti", 0.7404, 0.2473, 0.7624], ["O", 0.842, 0.6861, 0.9597], ["Ti", 0.1351, 0.86, 0.8168], ["O", 0.629, 0.6477, 0.8519], ["Hf", 0.72, 0.8613, 0.8714], ["Ti", 0.0204, 0.3348, 0.7062], ["O", 0.7695, 0.386, 0.7896], ["Ti", 0.8775, 0.5489, 0.7103], ["O", 0.5601, 0.056, 0.778], ["Ti", 0.3897, 0.5456, 0.7061], ["O", 0.351, 0.1788, 0.6775], ["O", 0.8416, 0.8461, 0.912], ["O", 0.2083, 0.8348, 0.9149], ["Ti", 0.6423, 0.003, 0.8133], ["O", 0.7943, 0.5205, 0.8468], ["Ti", 0.7946, 0.4951, 0.8897], ["O", 0.0639, 0.5231, 0.7836], ["O", 0.1299, 0.5356, 0.9], ["Ti", 0.5419, 0.8542, 0.7461], ["O", 0.137, 0.3025, 0.7968], ["O", 0.8466, 0.6479, 0.6788], ["Hf", 0.1719, 0.1994, 0.8946], ["O", 0.2233, 0.9425, 0.8557], ["O", 0.4857, 0.4985, 0.6777], ["Ti", 0.5721, 0.4364, 0.7607], ["Hf", 0.3807, 0.0806, 0.7752], ["O", 0.9788, 0.9975, 0.6787], ["O", 0.6883, 0.8687, 0.6776], ["Ti", 0.0166, 0.8293, 0.9301], ["O", 0.8211, 0.1616, 0.7918], ["O", 0.6673, 0.3059, 0.9607], ["O", 0.499, 0.0305, 0.6792], ["O", 0.2728, 0.8705, 0.7936], ["Ti", 0.5122, 0.6648, 0.8131], ["O", 0.9504, 0.3673, 0.8381], ["O", 0.8749, 0.8462, 0.8436], ["O", 0.9798, 0.1746, 0.726], ["O", 0.3762, 0.483, 0.8356], ["O", 0.1645, 0.3379, 0.9623], ["O", 0.1626, 0.3481, 0.6774], ["O", 0.2945, 0.0285, 0.733], ["O", 0.8535, 0.1768, 0.6765], ["Ti", 0.1927, 0.4712, 0.7729], ["Ti", 0.1779, 0.4921, 0.9391], ["O", 0.5332, 0.0616, 0.838], ["O", 0.1527, 0.8559, 0.9651], ["O", 0.3617, 0.6157, 0.786], ["Hf", 0.667, 0.1644, 0.9295], ["O", 0.5252, 0.5277, 0.962], ["O", 0.3652, 0.271, 0.8671], ["O", 0.3404, 0.6497, 0.6786], ["Hf", 0.2802, 0.2616, 0.8223], ["Ti", 0.8537, 0.0164, 0.9347], ["O", 0.9477, 0.7034, 0.8008], ["O", 0.8084, 0.1401, 0.962], ["O", 0.6149, 0.8473, 0.7864], ["O", 0.3597, 0.8173, 0.7344], ["O", 0.6502, 0.324, 0.6787], ["Ti", 0.657, 0.6698, 0.9366], ["O", 0.1869, 0.8402, 0.6776], ["O", 0.6799, 0.8299, 0.9619], ["O", 0.6326, 0.6001, 0.7939], ["Ti", 0.7889, 0.6731, 0.8245], ["O", 0.0944, 0.1847, 0.8512], ["O", 0.9802, 0.9837, 0.9627], ["Ti", 0.4005, 0.9812, 0.8682], ["O", 0.3333, 0.1547, 0.962], ["O", 0.4674, 0.0899, 0.9069], ["Hf", 0.4628, 0.4907, 0.8793], ["O", 0.4447, 0.2853, 0.7936], ["O", 0.0358, 0.6897, 0.7301], ["Ti", 0.8377, 0.0213, 0.7], ["O", 0.4821, 0.0027, 0.9613], ["O", 0.9861, 0.1632, 0.9127], ["O", 0.556, 0.6913, 0.9048], ["O", 0.0881, 0.6651, 0.8413], ["O", 0.7314, 0.5265, 0.7361], ["Ti", 0.9566, 0.2144, 0.8254], ["O", 0.8674, 0.3564, 0.7308], ["O", 0.1933, 0.4696, 0.7303], ["O", 0.1509, 0.0209, 0.9158]]}, "definitions": "The barrier for holes is the channel's valence edge less the insulator's, and that for electrons is the insulator's conduction edge less the channel's. By our own rule, the glass's valence edge passes over one filled level for every 20 anions, which in oxides usually puts it 0.2 to 0.7 eV under the highest, and with nitrogen can put it further. Its conduction edge passes over up to as many empty levels that are spread over fewer than ten atoms.", "run_times": ["r²SCAN and HSE06 on the channel's crystal (8 atoms): 8 s on 16 vCPUs (Intel Xeon).", "melt, quench and vibrations of the glass with PET-MAD, 6 runs (105 atoms): 1,801 to 2,863 s each on 4 vCPUs (AMD EPYC).", "r²SCAN relaxation of the glass in the DFT code, 6 runs (105 atoms): 238 to 705 s each on 16 vCPUs (AMD EPYC, Intel Xeon).", "levels of the glass in the DFT code, once with HSE06 and twice with dielectric-dependent PBE0, 6 runs (105 atoms): 349 to 1,155 s each on 16 vCPUs (AMD EPYC, Intel Xeon).", "melt and quench of the insulator on the channel with PET-MAD, 10 runs (270 atoms): 1,122 to 3,413 s each on 16 vCPUs (AMD EPYC, Intel Xeon).", "r²SCAN relaxation of the stack in the DFT code, 10 runs (366 atoms): 233 to 692 s each on 16 vCPUs (AMD EPYC, Intel Xeon)."]}